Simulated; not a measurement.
{"formula": "Al2GeBr8", "space_group": "C2/m", "property": "relaxed structure and formation energy", "method": {"name": "r²SCAN+rVV10", "program": "dft", "known_error": "On crystals of molecules or chains in our tests, it missed measured formation enthalpies by 0.07 eV per atom and volumes by 3% on average. Its competing phases and elements may have used any of our builds. Put on one zero, their energies agreed within 0.13 meV per atom in nine of ten, but about one magnetic run in fifty ended in another state."}, "notes": ["The hull is built from a list of measured and predicted phases of these elements, in the same method. Most of those were relaxed by a learned potential and then loosely by DFT, which in a few left the potential's cell as it was.", "A label such as Br1 counts that element's sites, in the structure's order.", "The formation energy is relative to fcc Al, diamond Ge and solid Br₂.", "The gap of a halide in r²SCAN+rVV10 is typically 25 to 35% too narrow, by our tests."], "caution": "Some of these results are doubtful; see the notes after them.", "values": {"formation_energy_eV_per_atom": -1.055, "energy_above_hull_meV_per_atom": 11, "cohesive_energy_eV_per_atom": 3.18, "band_gap_eV": 3.66, "gap_is_direct": false, "least_direct_gap_eV": 3.8, "density_g_per_cm3": 3.64, "volume_Å3_per_atom": 31.77, "magnetic_order": "none", "dimensions_of_bonding": 1, "is_polar": false, "nearest_neighbours_Å": {"Al–Br": 2.26, "Ge–Br": 2.81}, "neighbours": {"Al": "4 Br (1 at 2.26, 1 at 2.33 and 2 at 2.34 Å) [AlBr₄ tetrahedron, angles 103 to 113°]", "Ge": "6 Br (4 at 2.81 and 2 at 2.83 Å) [GeBr₆ octahedron, angles 81 to 99°]", "Br1": "1 Al at 2.33 Å and 1 Ge at 2.83 Å (Al–Br–Ge 124°)", "Br2": "1 Al at 2.26 Å", "Br3": "1 Al at 2.34 Å and 1 Ge at 2.81 Å (Al–Br–Ge 86°)"}, "shortest_distances_of_other_pairs_Å": {"Al–Ge": 3.54}, "lowest_mixture_of_other_formulas": [{"formula": "AlBr3", "space_group": "C2/m", "share_of_atoms": 0.727, "formation_energy_eV_per_atom": -1.246, "structure_is_by_analogy": true}, {"formula": "GeBr2", "space_group": "P2_1/c", "share_of_atoms": 0.273, "formation_energy_eV_per_atom": -0.563, "structure_is_from": "the Materials Project"}], "energy_above_that_mixture_meV_per_atom": 5}, "structure": {"cell": {"a": 13.546, "b": 8.077, "c": 6.407, "beta": 94.47}, "sites": [["Al", "4i", 0.1807, 0, 0.6294], ["Ge", "2a", 0, 0, 0], ["Br", "4i", 0.1771, 0, 0.2654], ["Br", "4i", 0.3418, 0, 0.7522], ["Br", "8j", 0.0927, 0.2267, 0.7466]], "relaxed_in": "r²SCAN+rVV10", "before_relaxation": {"source": "a calculated one from the Open Quantum Materials Database", "space_group": "C2/m", "cell": {"a": 12.946, "b": 10.388, "c": 6.516, "beta": 96.59}, "sites": [["Al", "4i", 0.1967, 0, 0.6515], ["Ge", "2a", 0, 0, 0], ["Br", "4i", 0.1872, 0, 0.2887], ["Br", "4i", 0.3674, 0, 0.7787], ["Br", "8j", 0.1046, 0.178, 0.7649]]}}, "notes_on_the_results": {"notes": ["DFT reaches this structure both by itself and after a learned potential has taken the relaxation's first steps. No distortion of lower symmetry was looked for, except any that an order of spins or orbitals brings, so the crystal may be unstable against one.", "The crystal's relaxation moved far from the starting structure.", "Through its 4 Br, Al shares an edge with 1 Ge, and a corner with 1 Ge. Through its 6 Br, Ge shares edges with 2 Al, and corners with 2 Al.", "The strongest bonds, judged by their lengths, form chains, and the shortest contact between those is Br–Br at 3.83 Å.", "The crystal lies 11 meV per atom above another structure of this formula, one built by analogy with a form of Al₂VCl₈, in space group C2/c. That structure has a formation energy of −1.065 eV per atom and 31.6 Å³ per atom, and is listed with 22 atoms in its primitive cell. On its own mesh of k-points, that structure's gap is 4.0 eV in r²SCAN+rVV10.", "The AlBr₃ in the mixture lies 26 meV per atom below a measured form, which is in space group P2_1/c (COD 1557154).", "No moments survive from a start with parallel spins.", "The band gap is indirect, from a point near k = (1, 0.25, −0.5) to the zone-boundary point k = (0, 0, 0.5). The least direct gap lies at the zone-boundary point k = (0.5, 0.5, −0.5). Here k is in the reciprocal axes of the conventional cell."]}, "run_times": {"relaxation_and_ground_state": ["The learned potential PET-MAD, first guess at the structure, which DFT may not use (11 atoms): 12 s on 4 vCPUs (AMD EPYC).", "r²SCAN+rVV10 single point, 2 runs (11 atoms, spin-polarised): 13 s (24 k-points) and 16 s (30 k-points) on 4 vCPUs (Intel Xeon).", "r²SCAN+rVV10 relaxation, 4 runs (11 atoms): from 5 s (24 k-points, 2 steps) to 11 s (120 k-points, 2 steps) on 16 vCPUs, summing to 29 s.", "r²SCAN+rVV10 single point with band energies, 2 runs (11 atoms, 30 k-points): 5 s (bands at 68 k-points) and 5 s (bands at 52 k-points) on 16 vCPUs.", "Together these used 13 vCPU-minutes."]}}